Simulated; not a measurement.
{"formula": "Ca4BiS2", "space_group": "Cmcm", "property": "electric field gradients and quadrupole couplings", "method": {"name": "r²SCAN+rVV10", "program": "dft", "known_error": "In our tests on 74 crystals, none a known magnet or with a U, 83 quadrupole couplings lay typically 10% from the measured ones, but small ones can be far off, and in four salts with nearly degenerate d orbitals Fe's Mössbauer splittings were mostly 1.6 to 3 times too large."}, "notes": ["The gradients are for atoms at rest. Vzz is the tensor's principal value of largest size. A coupling is the size of eQVzz/h, for the isotope's tabulated quadrupole moment Q (Stone, IAEA, INDC(NDS)-0833, 2021, and for Bi arXiv:2503.19488). A site's number counts its element's sites in the structure's order. The gradients are calculated with harder PAW data than usual, which can change the gradients at elements other than Bi by about a tenth.", "Spin–orbit coupling is left out, which can move the gradients at and beside Bi. In our tests it moved some heavy elements' by next to nothing, and Bi's in Bi₂Se₃ by over half.", "The gradients are those of the magnetic state, whose order, uneven filling of the orbitals or slight distortion can give a site a gradient or an asymmetry that the structure's symmetry forbids. Where it makes a site's atoms differ, the largest is given. An NQR line leaves out the hyperfine field of that order, which would split it.", "The remaining notes are on the crystal's structure and ground state.", "Without spin–orbit coupling, the gap in r²SCAN+rVV10 of a compound of Pb, Bi or Po can be far wider than the real one, as it is in PbTe and Bi₂Te₃.", "r²SCAN+rVV10 can choose the wrong magnetic order, or give one to a crystal that really has none."], "caution": "The crystal's structure or ground state is in some doubt; see the notes after the results.", "values": {"sites": {"Ca1": {"Vzz_1e21_V_per_m2": 2.9, "asymmetry": 0.42, "isotope": "43Ca", "quadrupole_coupling_size_MHz": 2.87, "highest_NQR_line_MHz": 0.603}, "Ca2": {"Vzz_1e21_V_per_m2": 0.83, "asymmetry": 0.66, "isotope": "43Ca", "quadrupole_coupling_size_MHz": 0.819, "highest_NQR_line_MHz": 0.167}, "Ca3": {"Vzz_1e21_V_per_m2": -1.0, "asymmetry": 0.33, "isotope": "43Ca", "quadrupole_coupling_size_MHz": 0.987, "highest_NQR_line_MHz": 0.209}, "Bi": {"Vzz_1e21_V_per_m2": -35.8, "asymmetry": 0.34, "Vzz_axis": "along a", "isotope": "209Bi", "quadrupole_coupling_size_MHz": 366, "highest_NQR_line_MHz": 60.4}, "S": {"Vzz_1e21_V_per_m2": 1.73, "asymmetry": 0.27, "isotope": "33S", "quadrupole_coupling_size_MHz": 2.9, "highest_NQR_line_MHz": 1.47}}}, "structure": {"cell": {"a": 4.236, "b": 13.326, "c": 13.654}, "sites": [["Ca", "4a", 0, 0, 0], ["Ca", "4c", 0, 0.4337, 0.25], ["Ca", "8f", 0, 0.2661, 0.6199], ["Bi", "4c", 0, 0.1096, 0.25], ["S", "8f", 0, 0.367, 0.0554]], "relaxed_in": "r²SCAN+rVV10", "starting_structure": "a calculated one from the Alexandria database"}, "ground_state": {"method": "r²SCAN+rVV10", "program": "dft", "energy_above_hull_meV_per_atom": 78, "magnetic_order": "antiferromagnetic"}, "notes_on_the_results": {"notes": ["By Löwdin's projections, Bi's p orbital along the axis of Vzz holds 1.45 electrons, and the two across it 1.40 each on average. These counts move charge from anions to cations, so they compare only between sites with like neighbours, and to about 0.03 electron. In our tests an imbalance of under 0.2 electron followed the gradient poorly.", "The remaining notes are on the crystal's structure and ground state.", "The ground state's band edges weren't searched for again with spin–orbit coupling, so its gap with that may be too wide."]}, "run_times": {"this_property": ["r²SCAN+rVV10 single point with electric field gradients (28 atoms, 120 k-points, spin-polarised, 800 eV cutoff): 3.1 min on 16 vCPUs (Intel Xeon).", "r²SCAN+rVV10 single point (28 atoms, 120 k-points, spin-polarised): 1.8 min on 16 vCPUs (Intel Xeon).", "Together these used 78 vCPU-minutes."]}}